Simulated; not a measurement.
{"material": "amorphous SiO₂/largely crystalline HfO₂ with an oxide layer of Li", "family": "dipole layers between amorphous silica and largely crystalline hafnia", "design": {"dopant": "Li", "codopant": null, "share": 50}, "added_cations_1e14_per_cm2": {"Li": 7.26}, "method": "Learned potentials made this structure. NEP89 quenched the two films, and PET-MAD relaxed them, and then, with every mass set to 25 u, melted the middle of the stack at 5000 K, held it at 3200 K for 4.5 ps, cooled it to 1400 K in 9 ps and then to 100 K, and relaxed it. r²SCAN in our DFT code at 500 eV (PAW, Γ point, dipole correction) then relaxed it for up to 12 steps, towards 0.12 eV/Å. Atoms tagged 0 stayed where the potentials put them, and those tagged 2 moved as one body. The undoped stacks' and crystalline oxides' values were calculated beforehand in our DFT code, with the same PAW files. A threshold shift is the vacuum step of a blank, which is the same stack with a layer of HfO₂, less this stack's.", "check_against_measurements": {"summary": "This method missed its check against measured shifts twice. At first, against the stack with no layer, only three of La, Al, Y, Mg and Sc had the right sign, where four were asked. The blank was brought in after that, and Ti, Ta, Sr and three lanthanides were tried, the last with Y standing in for them in the melt. Differences between layers were then 0.32 V off (root mean square), where 0.25 was allowed and predicting no change gives 0.44. Against the blank, ten of the 11 shifts were too negative, and two of the three measured as positive weren't reproduced. The most negative shift was about twice the largest reported for it, and for the four new elements with negative measured shifts, differences were no better than predicting none. So the check supports a large change's direction, and not its size. Most measured doses are unknown, and two values are inferred from abstracts. The other elements, and the gap, thickness and energy, are unchecked.", "properties": {"threshold shift": {"bar": "missed, with differences between layers 0.32 V off, where 0.25 was allowed and predicting no change gives 0.44, and two of three measured positive shifts not reproduced", "least_change_taken_as_resolved": "0.75 V"}}}, "limits": "There is no silicon channel, gate metal or fixed charge, and the layer was put at the interface by hand. The potentials have no explicit long-range electrostatics. PET-MAD's energies favour large dipoles more than r²SCAN's do, so it probably exaggerates differences between layers. The slab's free faces can set its gap. The melt's height is fixed by an assumed volume for each oxide, which the added thickness mostly repeats.", "zero_of_the_shifts": "The blank only adds HfO₂ to HfO₂, which should shift nothing, yet its vacuum step lies 0.26 ± 0.05 V from that of the stack with no layer, for an unknown cause. So the zero of these shifts is unsure by about that much, and those from the blank were mostly more negative than the measured ones.", "cells": 126, "threshold_shift_V": {"mean": -0.852, "standard_error": 0.079}, "added_thickness_angstrom": {"mean": 0.933, "standard_error": 0.023}, "slab_gap_r2SCAN_plus_HSE06_opening_eV": {"mean": 4.981, "standard_error": 0.052}, "energy_per_cation_from_crystalline_oxide_eV": {"mean": -0.666, "standard_error": 0.03}, "single_cells_shifts_V": [0.02, -1.9, -0.66, -2.08, -0.46, 1.1, -0.24, -0.53, -1.76, -1.29, -0.89, -0.18, -1.22, -1.48, -0.57, -0.2, -1.97, -0.4, -0.68, -0.08, -2.21, -1.1, 0.45, 0.37, -1.94, -0.79, -1.6, -1.57, -2.11, -0.74, -1.06, -1.64, -1.51, -0.75, -0.47, -1.51, -3.37, -1.2, -0.67, -0.98, -0.51, -0.41, -2.81, -0.81, -0.82, 0.05, -0.43, 0.28, -1.49, -0.76, -1.41, -0.89, -0.45, -0.15, -0.76, -2.56, -1.27, 0.12, -1.48, -2.43, -1.16, -0.54, 0.29, -1.42, -1.89, -0.22, -1.89, -0.49, 0.4, -0.77, 0.51, 0.88, 0.2, -0.72, -2.13, -1.34, -1.14, -1.5, 0.02, 0.26, -0.68, -0.44, -0.39, -2.04, -3.53, -0.23, -0.27, -0.34, -0.67, -1.95, -0.73, -0.1, -0.37, -0.31, -1.51, 0.2, -0.3, -2.46, -1.62, -1.39, 1.39, -0.26, -1.94, -1.05, -0.95, -1.45, -0.82, -1.14, 0.98, -1.01, 0.29, -1.02, -0.86, 0.27, -1.06, -0.97, -0.66, -1.18, -0.73, -0.28, -1.67, -1.64, 0.99, -0.03, -1.61, -0.41], "report": "Means over 126 cells, each ± its standard error. Learned potentials melted, quenched and relaxed them, and r²SCAN relaxed their middles further.\nLeft out: 2 because an atom of the melt reached an outer face.\nThreshold shift from the blank: −0.85 ± 0.08 V. Single cells scatter by 0.89 V, with quartiles of −1.48, −0.77 and −0.28 V.\nThat is a dipole of −0.31 ± 0.03 D for each added cation, counted positive where the hafnia's side is positive.\nFrom the stack with no layer, the shift would be −0.59 ± 0.08 V. The check against measurements didn't settle which zero is better.\nFormal ionic charges on the same atoms, with no electronic screening, would give −1.36 ± 0.30 V from the blank.\nIn 4 of the cells, HSE06 at fixed atoms moves the shift by −0.03 ± 0.02 V. That isn't included.\nNo measured shift was compared for Li.\nLi: effective coordination number 3.0, with Li–O bonds of 1.96 Å. Of its oxygens, 60% also bind Si and 62% Hf. Its depths have a standard deviation of 2.5 Å.\nAgainst the stack with no layer, Si–O–Si bridges change by −2.0 ± 0.2 a cell, and oxygens on just one Si by +4.2 ± 0.4. Against the blank, whose HfO₂ itself opens about two bridges, they change by +0.1 ± 0.2 and +0.0 ± 0.3.\nThickness added to the stack with no layer: +0.93 ± 0.02 Å. The melt was held 0.91 Å taller, by an assumed 12.6 Å³ for each added cation with its oxygen, so this thickness mostly repeats an input.\nGap of the whole slab: 4.98 ± 0.05 eV, against 5.09 in the blank. It is r²SCAN's mean of 3.93 eV, plus the 1.05 eV that HSE06 adds in 4 of the cells.\nIn r²SCAN the highest filled state lies 94% on O, with 34% in the two unmelted outer layers. In r²SCAN the lowest empty state lies 49% on O, 40% on Hf, 9% on Si, with 69% in the two unmelted outer layers. A state's shares are as our DFT code divides it among the atoms, and another division would give other shares.\nEnergy to take in a cation from Li₂O (space group 225, relaxed in r²SCAN in VASP): −0.67 ± 0.03 eV. It includes what the fast quench leaves in the glass.\nr²SCAN's root mean square force on the melted atoms was 0.21 eV/Å before it relaxed them. The largest force left in a cell has a median of 0.10 eV/Å, and is at most 1.00.", "run_times": ["melt and quench of 2 cells with the learned potential PET-MAD, 64 runs (156 atoms): 1,979 to 5,468 s each on 4 vCPUs (AMD EPYC, Intel Xeon).", "r²SCAN relaxation in our DFT code, 126 runs (156 atoms): 79 to 797 s each on 16 vCPUs (AMD EPYC, Intel Xeon).", "HSE06 single point in our DFT code, 4 runs (156 atoms): 360 to 636 s each on 16 vCPUs (AMD EPYC, Intel Xeon)."]}